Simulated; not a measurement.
{"formula": "PaNpPu2S4", "space_group": "P2/m", "property": "band gap", "method": {"name": "HSE06, without phonons or spin–orbit coupling", "program": "dft", "known_error": "In our tests HSE06 left no gap in two magnets that are measured to have one of about 1 eV or more."}, "notes": ["The calculation keeps the crystal's symmetry, so it could miss a gap that needs orbitals or charges to order, or atoms to pair.", "The remaining notes are on the crystal's structure and ground state.", "Few compounds of Pa have been made, so a missing competing phase is likelier than usual.", "A partly filled 5f shell has several states in r²SCAN, and a calculation can end in one that is up to 0.1 eV per atom above the lowest, with another gap and another ranking of the magnetic orders. In our tests, r²SCAN's volumes for metals with moments on uranium, plutonium or americium ran from 6% too small to 15% too large.", "r²SCAN can give a metal moments that are too large, or that the real one lacks, and can choose the wrong order."], "caution": "The crystal's structure or ground state is in some doubt; see the notes after the results.", "values": {"band_gap_eV": 0.0}, "structure": {"cell": {"a": 7.014, "b": 3.887, "c": 6.795, "beta": 108.53}, "sites": [["Pa", "1a", 0, 0, 0], ["Np", "1e", 0.5, 0.5, 0], ["Pu", "1f", 0, 0.5, 0.5], ["Pu", "1g", 0.5, 0, 0.5], ["S", "2m", 0.2478, 0, 0.7503], ["S", "2n", 0.2486, 0.5, 0.2489]], "relaxed_in": "r²SCAN", "starting_structure": "a calculated one from the Alexandria database"}, "ground_state": {"method": "r²SCAN", "program": "dft", "energy_above_hull_meV_per_atom": 0, "band_gap_eV": 0.0, "band_gap_with_spin_orbit_eV": 0.0, "magnetic_order": "ferrimagnetic", "kind_of_order_is_decided_in_this_method": false}, "notes_on_the_results": {"notes": ["Neither spin has a gap at the Fermi level in HSE06.", "The remaining notes are on the crystal's structure and ground state.", "The ground state's moments on protactinium, neptunium and plutonium are the spins alone, without the orbital moments that spin–orbit coupling brings. The real moments on protactinium, neptunium and plutonium, and their order, may be quite different, and in many such metals they vanish.", "The magnetic order is undecided, since the lowest states are too close to rank with confidence.", "DFT can miss strong correlation in the 5f bands of protactinium, neptunium and plutonium, so the real states at the Fermi level may be quite different."]}, "run_times": {"this_property": ["HSE06 single point with band energies, 2 runs (8 atoms, 96 k-points, bands at 13 k-points, spin-polarised): 41 min each on 16 vCPUs (Intel Xeon).", "PBEsol+U single point, with its SCF unconverged (8 atoms, 18 k-points, spin-polarised): 58 s on 4 vCPUs (Intel Xeon).", "PBEsol+U single point, 3 runs (8 atoms, 18 k-points, spin-polarised): 18 s to 2.7 min each on 4 vCPUs (Intel Xeon), summing to 3.3 min.", "PBEsol+U search for the lowest filling of the orbitals (8 atoms, 18 k-points, spin-polarised, light settings): 2.4 min on 4 vCPUs (Intel Xeon).", "HSE06 single point with band energies, with its SCF unconverged, 4 runs (8 atoms, 96 k-points, bands at 13 k-points, spin-polarised): 3.7 to 5.1 min each on 16 vCPUs (Intel Xeon), summing to 18 min.", "Together these used 27 vCPU-hours."]}}